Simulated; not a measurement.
{"formula": "La4P2SeBr", "space_group": "P2/m", "property": "Bader charges", "method": {"name": "r²SCAN+rVV10, with Bader's analysis of the density", "program": "our DFT code", "known_error": "In our tests on over 100 crystals, our DFT code's and VASP's mean charges of an element differed by 0.01 e in the median, and by about 0.3 e at most, in perchlorates, where our DFT code's match a calculation with all the electrons."}, "notes": ["Sites are numbered by element in the order of the structure's list, and are given only where an element's atoms differ by 0.05 e or more.", "A Bader charge is not an oxidation state: in a salt it's usually smaller, and in an alloy it also counts how the atoms share the space.", "Our own script averages the atoms' charges, and gives any maximum of the density on a bond between two like atoms of a non-metal or metalloid to those atoms.", "Electrons between the atoms, as in an electride, count as an atom's unless the density has a maximum there."], "structure": {"cell": {"a": 7.367, "b": 4.251, "c": 7.582, "beta": 108.92}, "sites": [["La", "2m", 0.2508, 0, 0.7748], ["La", "2n", 0.2325, 0.5, 0.2192], ["P", "1a", 0, 0, 0], ["P", "1e", 0.5, 0.5, 0], ["Se", "1f", 0, 0.5, 0.5], ["Br", "1g", 0.5, 0, 0.5]], "relaxed_in": "r²SCAN+rVV10", "starting_structure": "a calculated one from the Alexandria database"}, "values": {"mean_charges_e": {"La": 1.55, "P": -1.92, "Se": -1.45, "Br": -0.9}, "charges_of_unlike_sites_e": {"La1": 1.58, "La2": 1.52}, "mean_basin_volumes_Å3": {"La": 23.6, "P": 31.6, "Se": 34.8, "Br": 32.4}}, "ground_state": {"method": "r²SCAN+rVV10", "program": "our DFT code", "energy_above_hull_meV_per_atom": 0, "magnetic_order": "none"}, "run_times": {"this_property": ["Our DFT code, r²SCAN+rVV10 single point with Bader charges (8 atoms, 384 k-points): 22 s on 16 vCPUs (Intel Xeon)."]}}